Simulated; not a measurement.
{"material": "5 layers of BN, stacked as Ab Bc Ab Ba Ac", "series": ["5 layers of BN: the stacking changes"], "method": "Plane-wave PAW DFT in VASP, with static nuclei and a dipole correction, for a free-standing stack. It's relaxed in r²SCAN+rVV10 at 550 eV and 15×15 k-points, and again in each of rev-vdW-DF2, optB86b-vdW and LDA, on that method's own lattice. The lattice is the lone layer's. HSE06-D3(BJ) gives single points on the r²SCAN+rVV10 structures, at 450 eV and 12×12 k-points. Levels are generalised Kohn–Sham ones, on the mesh and the lines of symmetry, or for HSE06 on its mesh and at the main method's edges and valleys. Spin–orbit coupling is left out unless it's named, and starts with spin were tried in r²SCAN+rVV10. Each layer's type of structure is assumed, and it may never have been made in that form. The stacking is chosen, and keeps its threefold symmetry. It needn't be the lowest. The FFT grids are set by hand, so that compared runs share them, and VASP warns wherever one is under its accurate size.", "definitions": "A stacking's letters are its planes' sites from the bottom, with capitals for the anions and a space between layers. Two layers are parallel if the sites run the same way from the first plane of each to its second. The binding energy is against the layers alone on the same lattice, per area of one interface, and a spacing is between the facing planes of atoms. The potential's step is the electrostatic potential in the vacuum above less that below, and so is positive where the dipole points up. An electron's vacuum level is that much higher below than above. The polarisation is the dipole per area, which is ε₀ times the step. The moved electrons are those that cross the middle of a gap as the layers are put together.", "known_errors": ["Against measurements, r²SCAN+rVV10's mean absolute error, as a share of their mean, is 16% for the steps of BN's and four dichalcogenides' parallel stacks of 2 to 6 layers (chiefly Wang et al., arXiv:2108.07659, and Cao et al., arXiv:2407.20303; 14 values, mostly too low; 18% in changes between like cases, with 13 of 16 the right way; mark met); 0.3% for hexagonal layers' lattice constants, against their bulk crystals' (11 values, mostly too high; 2.2% in changes between like cases, with 53 of 53 the right way; mark met); 1.6% for the distances between layers' middles, against their bulk crystals' (13 values, mostly too high; 3.4% in changes between like cases, with 67 of 67 the right way; mark met). The marks are our own, and were set beforehand.", "r²SCAN+rVV10's steps are 10% off measured ones in bilayers and 20% in thicker stacks, for BN and dichalcogenides. It puts MoS₂'s above those of WS₂, MoSe₂ and WSe₂, where the one study of all four puts it lowest.", "The LDA has no long-range dispersion. Its binding energies in an early sample of bilayers differ from r²SCAN+rVV10's by 34% (144 cases, mostly below, and 50% at worst).", "Band edges and gaps weren't checked against measurements. These methods' gaps, HSE06's included, are usually under a free layer's quasiparticle gap."], "layers": [{"layer": "BN", "structure": "a flat honeycomb", "r²SCAN+rVV10": {"own_lattice_constant_A": 2.498, "strain_percent": 0.0, "size_of_its_own_step_V": 0.0}}], "each_layer_against_the_one_below": ["parallel", "parallel", "antiparallel", "parallel"], "lattice_constant_A": {"r²SCAN+rVV10": 2.498, "rev-vdW-DF2": 2.509, "optB86b-vdW": 2.51, "LDA": 2.489}, "binding_energy_meV_per_A2": {"r²SCAN+rVV10": 21.5, "LDA": 10.25}, "spacings_from_the_bottom_A": {"r²SCAN+rVV10": [3.277, 3.261, 3.269, 3.275], "rev-vdW-DF2": [3.271, 3.258, 3.271, 3.269], "optB86b-vdW": [3.258, 3.247, 3.259, 3.255], "LDA": [3.226, 3.227, 3.248, 3.223]}, "potential's_step_mV": {"r²SCAN+rVV10": 115.5, "rev-vdW-DF2": 133.8, "optB86b-vdW": 139.0, "LDA": 151.7, "HSE06-D3(BJ)": 109.5}, "methods_agree_on_its_sign": "yes", "polarisation_pC_per_m": {"r²SCAN+rVV10": 1.023, "rev-vdW-DF2": 1.185, "optB86b-vdW": 1.231, "LDA": 1.343, "HSE06-D3(BJ)": 0.97}, "rise_of_the_mean_potential_at_the_atoms_from_each_layer_to_the_next_mV": {"r²SCAN+rVV10": [139.0, -115.3, -1.9, 91.0], "rev-vdW-DF2": [157.2, -130.9, -1.5, 105.0], "rev-vdW-DF2 with spin–orbit coupling": [157.2, -130.9, -1.5, 105.0], "optB86b-vdW": [156.8, -135.1, -1.1, 114.4], "LDA": [157.6, -139.4, 0.1, 129.2], "HSE06": [129.6, -111.2, -0.6, 88.9]}, "electrons_moved_up_across_each_gap_1e12_per_cm2": {"r²SCAN+rVV10": [-3.29, 3.24, 0.01, -2.97]}, "gap_eV": {"r²SCAN+rVV10": 4.903, "rev-vdW-DF2": 4.275, "rev-vdW-DF2 with spin–orbit coupling": 4.275, "optB86b-vdW": 4.29, "LDA": 4.156, "HSE06": 5.637}, "valence_and_conduction_edges_against_the_vacuum_above_eV": {"r²SCAN+rVV10": [-5.977, -1.074], "rev-vdW-DF2": [-5.904, -1.629], "rev-vdW-DF2 with spin–orbit coupling": [-5.904, -1.629], "optB86b-vdW": [-5.868, -1.578], "LDA": [-5.984, -1.828], "HSE06": [-6.513, -0.876]}, "their_places": {"r²SCAN+rVV10": ["K, with 98%, 0%, 2%, 0% and 0% on the layers from the bottom", "M, with 4%, 30%, 34%, 24% and 8% on the layers from the bottom"], "rev-vdW-DF2 with spin–orbit coupling": ["K, with 98%, 0%, 1%, 0% and 0% on the layers from the bottom", "M, with 3%, 29%, 33%, 26% and 9% on the layers from the bottom"], "HSE06": ["K, with 98%, 0%, 2%, 0% and 0% on the layers from the bottom", "M, with 3%, 27%, 34%, 27% and 9% on the layers from the bottom"]}, "r²SCAN+rVV10_structure": {"cell_A": [[2.1632, -1.2489, 0.0], [2.1632, 1.2489, 0.0], [0.0, 0.0, 27.0]], "fractional_positions": {"N": "0.0000 0.0000 0.2577; 0.3333 0.3333 0.3791; 0.0000 0.0000 0.4999; 0.3333 0.3333 0.6210; 0.0000 0.0000 0.7423", "B": "0.3333 0.3333 0.2578; 0.6667 0.6667 0.3791; 0.3333 0.3333 0.4999; 0.0000 0.0000 0.6210; 0.6667 0.6667 0.7422"}}, "run_times": ["r²SCAN+rVV10 relaxation in VASP, 3 runs (2 atoms): 38 to 86 s each on 8 vCPUs (AMD EPYC).", "r²SCAN+rVV10 relaxation in VASP (10 atoms): 553 s on 16 vCPUs (Intel Xeon).", "r²SCAN+rVV10 single point and bands in VASP (10 atoms): 134 s on 32 vCPUs (AMD EPYC).", "rev-vdW-DF2 relaxation in VASP, 3 runs (2 to 10 atoms): 40 to 327 s each on 8 vCPUs (AMD EPYC).", "rev-vdW-DF2 single point and bands in VASP (10 atoms): 126 s on 16 vCPUs (AMD EPYC).", "rev-vdW-DF2 single point and bands with spin–orbit coupling in VASP (10 atoms): 487 s on 32 vCPUs (AMD EPYC).", "optB86b-vdW relaxation in VASP, 3 runs (2 to 10 atoms): 53 to 361 s each on 8 vCPUs (AMD EPYC).", "optB86b-vdW single point and bands in VASP (10 atoms): 93 s on 16 vCPUs (AMD EPYC).", "LDA relaxation in VASP, 3 runs (2 to 10 atoms): 17 to 298 s each on 8 vCPUs (AMD EPYC).", "LDA single point and bands in VASP (10 atoms): 97 s on 16 vCPUs (AMD EPYC).", "r²SCAN+rVV10 single points with spin in VASP (10 atoms): 545 s on 16 vCPUs (AMD EPYC).", "r²SCAN+rVV10 single points of the layers, together and alone, in VASP (10 atoms): 356 s on 16 vCPUs (AMD EPYC).", "HSE06-D3(BJ) single point in VASP (10 atoms): 1,272 s on 32 vCPUs (AMD EPYC)."]}